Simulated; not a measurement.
{"formula": "WOBr4", "space_group": "I4", "property": "point defect", "of": {"defect": "Fe on W's site"}, "method": {"name": "r²SCAN+rVV10 supercell at one k-point, searched from several starting structures in PBEsol, corrected for its size, and set against HSE06's band edges", "program": "VASP 6.6.1, with our DFT code for the band edges and the permittivity, and pydefect 0.10.1 for the correction", "known_error": "Twenty-nine levels of Ti to Cu, nearly all in tetrahedral semiconductors, were 0.2 eV from measured ones on average, but both in gaps of over 3.5 eV were 0.8 too high; formation energies were 0.5 eV off for Schottky and Frenkel pairs, nearly all in halides, and a like calculation of neutral oxygen vacancies was 0.8 eV off."}, "notes": ["Charges from +4 to −4 were calculated, in a supercell of 48 atoms whose images lie 11.9 Å apart. There, at one mean-value k-point, away from Γ, VASP relaxed 36 defect structures with PBEsol, and then, with r²SCAN+rVV10, the best at each charge that the defect held. A relaxation stops, often at its first step in the second functional, once it is predicted to gain under 4 meV more in the first or 8 meV in the second, and that gain is counted. One that runs out of steps may have up to 50 meV left. The size correction (after Kumagai and Oba) uses a static permittivity of 8.2 to 9.4 by axis.", "Only the nearest neighbours are listed, so longer bonds may be left out.", "The remaining notes are on the crystal's structure and ground state.", "The gap of a halide in r²SCAN+rVV10 is typically 25 to 35% too narrow, by our tests.", "With spin–orbit coupling a gap in r²SCAN+rVV10 is usually too narrow, so it needn't be nearer the real one than the gap without."], "caution": "Some of these results are doubtful; see the notes after them.", "values": {"stable_charges": null, "transition_levels": null, "formation_energy_with_fermi_level_at_valence_band_top_eV": null, "formation_energy_with_fermi_level_in_mid_gap_eV": null}, "structure": {"cell": {"a": 9.03, "c": 3.85}, "sites": [["W", "2a", 0, 0, 0], ["O", "2a", 0, 0, 0.4557], ["Br", "8c", 0.0715, 0.7388, 0.9377]], "relaxed_in": "r²SCAN+rVV10", "starting_structure": "a calculated one from the Materials Project"}, "ground_state": {"method": "r²SCAN+rVV10", "program": "our DFT code", "energy_above_hull_meV_per_atom": 0, "magnetic_order": "none"}, "notes_on_the_results": {"notes": ["The band edges are HSE06's, by our DFT code, 1.8 eV apart. Aligned by the mean electrostatic potential, HSE06's valence-band top lies 0.36 eV below r²SCAN+rVV10's, and its conduction-band bottom 0.24 eV above r²SCAN+rVV10's, whose gap is 1.21 eV with the supercell's settings. These values leave out spin–orbit coupling, which narrows the ground state's gap by 0.21 eV. Unless it is said below, a deep level stays put while those edges move, so its depth changes by that edge's shift.", "The defect's levels aren't settled, since at a charge of +4 and +3 the whole cell rearranged. Started from the same rearrangement, the perfect supercell gains nothing that matters in PBEsol, so the rearrangement is the defect's own, and reaches too far for this cell.", "The study goes on without counting those runs of the defect, so none of the numbers below is settled. That leaves no calculated state at a charge of +4 and +3, though one there may be stable. It may lie far lower, so any formation energy below may be far too high, and any charge beyond those that were calculated is a guess. As the Fermi level rises through the gap, the defect's charge goes from +2 to +1, then 0, then −1, then −2. (+2/+1) lies 0.15 eV above the valence-band top and 1.65 eV below the conduction-band bottom. (+1/0) lies 0.50 eV above the valence-band top and 1.30 eV below the conduction-band bottom. (0/−1) lies 0.72 eV above the valence-band top and 1.08 eV below the conduction-band bottom. (−1/−2) lies 1.05 eV above the valence-band top and 0.76 eV below the conduction-band bottom.", "At a charge of −2, with four unpaired electrons and 89% of the atoms' spin on one Fe, it has 2 O at 1.98 to 2.16 Å and 4 Br at 2.40 Å, where W had 2 O at 1.75 to 2.10 Å and 4 Br at 2.46 Å. At a charge of −1, with five unpaired electrons and 72% of the atoms' spin on one Fe, it has 2 O at 1.89 to 2.24 Å and 4 Br at 2.36 to 2.39 Å, where W had 2 O at 1.75 to 2.10 Å and 4 Br at 2.46 Å. At a charge of 0, with two unpaired electrons and 61% of the atoms' spin on one Fe, it has 2 O at 1.70 to 2.06 Å and 4 Br at 2.32 to 2.48 Å, where W had 2 O at 1.75 to 2.10 Å and 4 Br at 2.46 Å, and two Br have formed a bond of 2.86 Å. At a charge of +1, with three unpaired electrons and 75% of the atoms' spin on one Fe, it has 2 O at 1.69 to 2.04 Å and 4 Br at 2.29 to 2.60 Å, where W had 2 O at 1.75 to 2.10 Å and 4 Br at 2.46 Å, and lies 0.4 Å off the site, and one Br atom has moved 1.4 Å off its site, and two Br have formed a bond of 2.59 Å. At a charge of +2, with two unpaired electrons and 62% of the atoms' spin on one Fe, it has 2 O at 1.69 to 2.08 Å and 4 Br at 2.29 to 2.59 Å, where W had 2 O at 1.75 to 2.10 Å and 4 Br at 2.46 Å, and lies 0.5 Å off the site, and one Br atom has moved 1.4 Å off its site, and two Br have formed a bond of 2.60 Å.", "Formation energy, not settled: 4.14 eV with the Fermi level in mid-gap (3.67 eV at the valence-band top and 2.48 eV at the conduction-band bottom), with chemical potentials, counted from the elements at 0 K, of −1.17 eV for Fe and −1.08 eV for W, in equilibrium with solid WO₂Br₂ (structure by analogy), solid FeBr₃ from the Materials Project and solid WOBr₃ from our own calculations. By these energies the crystal can't form from Br₂ and O₂ at 1000 K and 1 bar (−1.08 eV for Br and −1.10 eV for O), so the growth that needs the least of those gases is taken, whether or not it is the best.", "At a charge of −2 the defect can capture a hole from the valence-band top, which frees 1.05 eV. Its luminescence isn't settled, since its levels aren't, so these numbers are only for information. The atoms then move, by 3.4 amu^½ Å in mass-weighted distance, and give 0.10 eV to phonons, so the emission peaks at 0.94 eV. Of that relaxation, 0.07 eV is the correction for the cell's size, mostly for the ions' polarisation beyond it. The motion and its forces are only those within the cell. They relax too little within the cell for the phonons' energy to be told from noise, but by a classical estimate the band is 0.17 eV wide at half its height at 300 K. As it came, that energy is 40 meV, for a Huang–Rhys factor of 2.5, which is only for information. The two states' parabolas cross 2.2 eV up, which is the classical barrier to capture without light. Any error in HSE06's gap passes into these energies.", "At a charge of +4 and +3 at least one starting structure didn't settle, or rearranged the whole cell, and is left out. Where Fe has a partly filled d or f shell, its levels are less sure, since r²SCAN misplaces such a shell. The spin isn't settled, since with four unpaired electrons the charge of +2 lies only about 0.01 eV higher than with two; and with four unpaired electrons the charge of 0 lies only about 0.01 eV higher than with two. At a charge of −3 a state with three unpaired electrons lay lowest in PBEsol, but had some of its charge in a band. So the one that was kept, with five unpaired electrons, may be an excited state, and that charge more stable than it seems. That near the valence-band top, and at so high a charge, (+2/+1) may not lie in the gap at all, given the error of the correction for the cell's size.", "These further numbers aren't settled. States at a charge of +4 and +3 aren't counted, since the whole cell rearranged. If they are counted, then by r²SCAN+rVV10's own states, at +4, +3, +2, +1, 0, −1, −2, −3 and −4, the uncounted state at a charge of +4 misses being stable by 1.40 eV, and the uncounted state at a charge of +3 misses being stable by 0.21 eV."]}, "run_times": {"this_property": ["Our DFT code, r²SCAN single point, 2 runs (6 atoms): 5 s (81 k-points) and 14 s (320 k-points) on 4 vCPUs (AMD EPYC).", "Our DFT code, r²SCAN single point with band energies, 2 runs (6 atoms, 81 k-points): 7 s (bands at 18 k-points) and 14 s (bands at 79 k-points) on 4 vCPUs (AMD EPYC).", "Our DFT code, HSE06 single point with band energies (6 atoms, 162 k-points, bands at 1 k-point): 37 s on 16 vCPUs (AMD EPYC).", "Our DFT code, r²SCAN single point with band energies (6 atoms, 192 k-points, bands at 4 k-points): 12 s on 4 vCPUs (Intel Xeon).", "Our DFT code, r²SCAN DFPT Γ-point phonons, permittivity and Born charges with their ground state (6 atoms, 160 k-points, further k-points of its own for the field's response): 20 s on 16 vCPUs (Intel Xeon).", "pydefect, finite-size charge corrections, 47 runs: 2 to 3 s each on 4 vCPUs, summing to 1.9 min.", "Its runs, timed or not, include those on the perfect crystal, and any on an element, but not those behind its hull of competing phases."]}}